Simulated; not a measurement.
{"formula": "Ca3Sc2NpN6", "space_group": "C2/m", "property": "relaxed structure and formation energy", "method": {"name": "r²SCAN", "program": "dft", "known_error": "On compounds of Pa to Cm in our tests, with or without rVV10, it missed over 50 measured formation enthalpies by 0.07 to 0.08 eV per atom and 147 volumes by 2.2% on average."}, "notes": ["A learned potential took the relaxation's first steps, and DFT finished it. No distortion of lower symmetry was looked for, except any that an order of spins or orbitals brings, so the crystal may be unstable against one.", "The values with spin–orbit coupling rest on a further run, with no atom moved and the spins started along c. All the others leave it out. With Pa to Cm we haven't tested the coupling's effect on the formation energy against measurement, and it can differ much between functionals and between programs.", "The hull is built from a list of measured and predicted phases of these elements, in the same method. Most of those were relaxed by a learned potential and then loosely by DFT, which in a few left the potential's cell as it was.", "In our tests the cohesive energies of 22 transition metals missed by 0.4 eV per atom on average, and a compound carries its elements' errors in proportion.", "In our tests the cohesive energies of Th to Cm missed by up to 1 eV per atom.", "A label such as Ca1 counts that element's sites, in the structure's order.", "The formation energy is relative to fcc Ca, hcp Sc (ferromagnetic in r²SCAN, unlike the real metal; the moments lower that metal by about 40 meV per Sc atom), α-Np and N₂ molecules.", "Our list of phases has no other structure of this formula, so none was compared.", "A partly filled 5f shell has several states in r²SCAN, and a calculation can end in one that is up to 0.1 eV per atom above the lowest, with another gap and another ranking of the magnetic orders.", "The moments on neptunium are the spins alone, without the orbital moment, which opposes the spin and is usually as large or larger. The real moments on neptunium, and their order, may be quite different, or they may vanish.", "Neptunium has no stable isotope, so this crystal is radioactive.", "With spin–orbit coupling a gap in r²SCAN is usually too narrow, so it needn't be nearer the real one than the gap without.", "r²SCAN can choose the wrong magnetic order, or give one to a crystal that really has none."], "caution": "Some of these results are doubtful; see the notes after them.", "structure": {"cell": {"a": 5.757, "b": 9.98, "c": 5.899, "beta": 108.92}, "sites": [["Ca", "2a", 0, 0, 0], ["Ca", "4g", 0, 0.33, 0], ["Sc", "4h", 0, 0.1664, 0.5], ["Np", "2d", 0, 0.5, 0.5], ["N", "4i", 0.2512, 0, 0.711], ["N", "8j", 0.2319, 0.3394, 0.714]], "relaxed_in": "r²SCAN", "before_relaxation": {"source": "a calculated one from the Alexandria database", "space_group": "C2/m", "cell": {"a": 5.783, "b": 10.025, "c": 5.928, "beta": 108.93}, "sites": [["Ca", "2a", 0, 0, 0], ["Ca", "4g", 0, 0.3304, 0], ["Sc", "4h", 0, 0.1665, 0.5], ["Np", "2d", 0, 0.5, 0.5], ["N", "4i", 0.2519, 0, 0.7103], ["N", "8j", 0.2311, 0.3399, 0.7137]]}}, "values": {"formation_energy_eV_per_atom": -1.67, "energy_above_hull_meV_per_atom": 3, "cohesive_energy_eV_per_atom": 5.62, "band_gap_eV": 1.65, "gap_is_direct": true, "least_direct_gap_eV": 1.65, "density_g_per_cm3": 5.5, "volume_Å3_per_atom": 13.36, "magnetic_order": "ferromagnetic", "kind_of_order_is_decided_in_this_method": false, "net_moment_μB_per_formula_unit": 1.0, "formation_energy_with_spin_orbit_eV_per_atom": -1.692, "band_gap_with_spin_orbit_eV": 1.5, "dimensions_of_bonding": 3, "is_polar": false, "nearest_neighbours_Å": {"Np–N": 2.18, "Sc–N": 2.29, "Ca–N": 2.47}, "neighbours": {"Ca1": "6 N (4 at 2.47 and 2 at 2.57 Å) [CaN₆ octahedron, angles 81 to 99°]", "Ca2": "6 N (2 at 2.47, 2 at 2.50 and 2 at 2.53 Å) [CaN₆ octahedron, angles 80 to 98°]", "Sc": "6 N at 2.29 Å, 3 Sc (1 at 3.32 and 2 at 3.33 Å) and 3 Np (2 at 3.32 and 1 at 3.33 Å) [ScN₆ octahedron, angles 82 to 96°]", "Np": "6 N (2 at 2.18 and 4 at 2.20 Å) and 6 Sc (4 at 3.32 and 2 at 3.33 Å) [NpN₆ octahedron, angles 87 to 93°]", "N1": "1 Np at 2.18 Å, 2 Sc at 2.29 Å and 3 Ca (2 at 2.50 and 1 at 2.57 Å)", "N2": "1 Np at 2.20 Å, 2 Sc at 2.29 Å and 3 Ca (2 at 2.47 and 1 at 2.53 Å)"}, "shortest_distances_of_other_pairs_Å": {"Ca–Ca": 3.29, "Ca–Sc": 3.37, "Ca–Np": 3.39}, "lowest_mixture_of_other_formulas": [{"formula": "Ca3NpN4", "space_group": "P2/c", "share_of_atoms": 0.667, "formation_energy_eV_per_atom": -1.419, "structure_is_from": "Alexandria"}, {"formula": "ScN", "space_group": "Fm-3m", "share_of_atoms": 0.333, "formation_energy_eV_per_atom": -2.18, "structure_is_from": "the Materials Project"}], "energy_above_that_mixture_meV_per_atom": 3}, "notes_on_the_results": {"notes": ["Another state ties with parallel spins, which are shown by convention.", "Through its 6 N, each Ca shares edges with 6 Ca, 4 Sc and 2 Np, and corners with 4 Sc and 2 Np. Through its 6 N, Sc shares edges with 6 Ca, 3 Sc and 3 Np, and corners with 6 Ca. Through its 6 N, Np shares edges with 6 Ca and 6 Sc, and corners with 6 Ca.", "The magnetic order is undecided, since the lowest states are too close to rank with confidence.", "The band gap is direct, at the zone-boundary point k = (0, 1, 0). Both edges of the gap belong to the majority spin. r²SCAN puts the filled 5f levels of neptunium too high and the empty ones too low, so the real gap may be much wider than r²SCAN's. Here k is in the reciprocal axes of the conventional cell."]}, "run_times": {"relaxation_and_ground_state": ["The learned potential PET-OMat, first guess at the structure, which DFT may not use (12 atoms): 8 s on 4 vCPUs (AMD EPYC).", "r²SCAN single point, 10 runs: from 3 s (12 atoms, 36 k-points, light settings) to 26 s (12 atoms, 4×4×4 k-mesh, spin-polarised) on 4 vCPUs, summing to 1.8 min.", "r²SCAN single point, 11 runs (spin-polarised): from 7 s (24 atoms, 24 k-points, light settings) to 86 s (24 atoms, 147 k-points) on 16 vCPUs, summing to 4.1 min.", "r²SCAN relaxation (12 atoms, 4×4×4 k-mesh, spin-polarised, 7 steps): 21 s on 16 vCPUs (AMD EPYC).", "r²SCAN single point with band energies, 2 runs (12 atoms, 294 k-points, spin-polarised): 15 s (bands at 48 k-points) and 16 s (bands at 138 k-points) on 16 vCPUs (AMD EPYC).", "r²SCAN single point with band energies (12 atoms, 36 k-points, bands at 14 k-points, spin-polarised): 10 s on 4 vCPUs (AMD EPYC).", "r²SCAN+SOC single point with band energies, 2 runs (12 atoms, 36 k-points): 16 s (bands at 14 k-points) and 2.4 min (with a search for the band edges over many further k-points) on 16 vCPUs.", "Together these used 2.2 vCPU-hours."]}}